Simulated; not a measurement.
{"title": "Selective deposition: Hf(NMe₂)₄ [tetrakis(dimethylamido)hafnium] on a layer of the inhibitor MeSH [methanethiol] on bare Cu(111)", "layer": {"each_molecule_binds_by": "MeSH → CH₃S* + ½ H₂", "molecules_in_the_full_cell": 9, "molecules_per_nm2": 6.1, "note": "The layer is taken as given here, whether or not it would form and last at a process's temperature."}, "notation": "A star marks what is bound to the surface, and an inhibitor's group is written as its formula in square brackets.", "series": [{"series": "Selective deposition: Hf(NMe₂)₄ [tetrakis(dimethylamido)hafnium] on a layer of MeSH [methanethiol] on each surface", "what_changes": "the surface"}, {"series": "Selective deposition: each precursor on a layer of MeSH [methanethiol] on bare Cu(111)", "what_changes": "the precursor"}, {"series": "Selective deposition: Hf(NMe₂)₄ [tetrakis(dimethylamido)hafnium] on a layer of each inhibitor on bare Cu(111)", "what_changes": "the inhibitor"}], "method": {"slab": "The slab was cut from the bulk crystal, with 4 atomic layers. The lowest 2 are held at the bulk's places. Its pattern was then repeated in a wider cell. Learned potentials proposed the layer's packing. For this record DFT relaxed all but the 54 held atoms of the slab's 153 (Cu₁₀₈C₉H₂₇S₉), in a periodic cell of 13.08 by 13.08 Å at 120° (1.48 nm²) that is 30 Å high. Those atoms and that height are the full layer's.", "dft": "Plane-wave PAW DFT, with a cutoff of 510 eV (around which the plane waves fade out), a 2×2 mesh of k-points shifted from Γ by 0.5 and 0.5 of a step, Gaussian smearing of 0.2 eV and a dipole correction. Each gas is one molecule in a box, at the same cutoff. Structures were converged on r²SCAN+rVV10's own forces, to 0.05 eV/Å, or at worst 0.1, unless a doubt says otherwise, by our optimiser, in which a learned potential only chooses the next point. Each energy is then a single point with a search for lower electronic states, magnetic ones included. The values in optB88-vdW and rev-vdW-DF2 are such single points on r²SCAN+rVV10's structures, and not those methods' own minima or saddles.", "search": "The structures were proposed by the potential PET-MAD (PET-MAD-S 1.6, learned from r²SCAN without spin), with D3(BJ) added. For binding, the whole precursor was dropped on the layer from up to 28 starts, and the lowest were briefly annealed with the layer. A reaction's own start counts as bound too, unless the potential's way in to it has a hump that would hinder it. A lower start behind such a hump is noted, or listed as a reaction if it binds by over 1.8 eV. Each search's energies count from the lowest, in DFT, of a few forms of the layer alone, among them any lower one that it had itself made. These reactions were searched, unless a note says otherwise: up to three sorts with the face itself, at the roomiest places that the layer leaves, and the likeliest of a few sorts of attack on the inhibitor. For each, the precursor was lowered into the layer from up to 28 starts, held with its bonds half made, and annealed. The lowest structures were climbed to saddles, or scanned along those bonds. Where the top was low, the precursor was also drawn back out by stages, to look for a higher point on its way in. DFT then converged the best path's top and its products, but didn't follow the path between them. A saddle has a negative curvature in DFT along the reacting bonds, and may have soft unstable motions besides. Where none was reached, the top is a structure that springs held, without the springs' energy, which can lie above or below the true saddle. Where the way in has a top too, the values are for the one whose free energy at 500 K is estimated to be higher, and each rate takes whichever is higher by its own method and temperature. One search or more was repeated with springs that keep the face's reacting atoms or the attacked inhibitor in place, as its first path had strayed. That can also bar a real path, such as one that pulls an atom out of the face. A second learned potential also annealed some of the best structures, and its structure is used where DFT found that clearly lower. A lower pose or path, or another reaction altogether, may exist.", "states": "All of these are r²SCAN+rVV10's, unless a key names another method. An atom's number is its place in the cell, and a bonded neighbour is any atom within about 1.3 times the sum of the covalent radii, which at a saddle can be a mere contact. Energies count from the surface before the step, with any arriving gas far away. The dipole is the whole cell's, and is positive where its positive end is on top. The room above a site is the mean distance to the inhibitors' nearest heavy atom from points 1.5, 3 and 4.5 Å above it, each counted up to 6 Å. Positions are those of the precursor and the atoms that hold it, with the vacuum along +z.", "rates": "Rates are by transition-state theory, from each named method's energies on r²SCAN+rVV10's structures, with a value for each temperature. The spread is the range of the methods' logarithms. rev-vdW-DF2 and optB88-vdW are close kin, so their agreement shows little. Gases are ideal, with their translation, rigid rotation, symmetry number and spin. Estimated vibrations come from a rule of ours, which turns a gas's rigid motions into soft vibrations and is fitted to calculated ones, so their prefactors are only typical ones. On 919 calculated states, most of them outside that fit, it misses the free energy's thermal part by 12% on average (about 13-fold in a rate at 280 °C), and by far more with bulky ligands, so it's shifted to match a like calculated state where there is one. For a bulky precursor that is bonded or reacting on an insulator's layer, that shift instead comes from fits of ours to how tightly its structure is held, made on about 4,000 calculated states. With each face left out in turn, they miss those states' thermal part by 5% on average (about threefold in a rate at 250 °C). They're less sure in the most crowded states, and at a top that is no saddle. On a conductor's layer the same fits are used, and are less sure, since they were made on insulators. They're corrected there by half of their mean miss on the clean face, for that precursor or else for others. Every site is taken to cover 0.2 nm², to match the calculated one, to ignore its neighbours and to trap each molecule that strikes it while it's empty. Desorption follows from that by detailed balance. “At once” marks a constant over kT/h, about 10¹³ s⁻¹, where this theory fails and no spread is given. A reaction's rate is how fast an unreacted site is converted for good, if that were its only reaction. A product can fall back until its by-product leaves, or until a further step uses it up, which is assumed to take a second. Only the time that a site spends unreacted is counted, so a rate can exceed that step's. An H atom that splits off an arriving molecule on a metal is assumed not to return. The rate includes the wait for a molecule, so it can't exceed the collisions, and methods that all reach that limit may still differ on the barrier. Tunnelling, other conformers and a weakly bound molecule's free gliding are left out, so the spread isn't the whole error. These are single steps on an ideal face, and not rates of growth."}, "known_errors": ["This method's transition states missed our check against measurements: r²SCAN+rVV10 put 18 of 19, mostly of small molecules on silicon and metals, lower against the gas than experiments do, and was off by 0.38 eV on average (76% of their mean size, or 3.7 decades in a rate at 250 °C), and rev-vdW-DF2 by 0.30 eV (59%). A second check judged r²SCAN+rVV10's mean errors by pass marks that we fixed beforehand. Its measurements are mostly of small molecules, and its desorptions mostly of weakly bound ones, near 200 K. The 55 free-energy barriers to desorption from metals were 22% off, mostly too high, which passes, but is no better than guessing one value for all (rev-vdW-DF2 was 30% off, mostly too low, and misses). Without Au and Ag r²SCAN+rVV10's error is 32%, which would miss. The 31 on bare oxides and graphite were 18% off, which passes (rev-vdW-DF2 was 29% off, and misses). The 20 prefactors of desorption were 1.5 decades off, mostly too high, which only just passes, but is no better than guessing one value for all. The 16 free-energy barriers to a first reaction on metals were 26% off, mostly too low, which misses (rev-vdW-DF2 was 26% off, mostly too low, and misses). The 14 free-energy barriers to a layer's decomposition on metals were 51% off, mostly too high, which misses, and is no better than guessing one value for all (rev-vdW-DF2 was 50% off, and misses). The worst was four times too high, in a perfect layer that left its fragments no free site, and 3 more layers gave no value. The 10 chances that a precursor reacts at a collision were 4.2 decades off, too high in 8, which misses, and is no better than guessing one value for all (rev-vdW-DF2 was 4.0 decades off, too high in 8, and misses). About half of those references are our estimates from the dose that saturates a face, whereas the calculation is for its best site. The 12 chances that H₂ or CH₄ reacts at a collision with a metal were 1.6 decades off, too high in 12, which passes (rev-vdW-DF2 was 1.0 decades off, too high in 10, and passes). The 43 full layers' densities were 27% off, which misses. On metals the outcome was right for 42 of 43 molecules that react on heating, and 18 of 27 that leave whole, which misses. Another 5 of its slowest cases hadn't ended. No rate was checked for a precursor of Mo, Ru or Hf, on a native oxide, or for any precursor on a layer.", "The layer is one packing in a small periodic cell, on an ideal slab, and a missing molecule repeats in every cell. A real layer has a range of gaps, and boundaries and dirt, and can spread aside to make room. A co-reactant can also change it, as by hydrolysing a silane's remaining ligands. So these numbers don't say whether a real film grows. No barrier in a layer has been checked against a measurement.", "Forty cases on layers were searched again, from another seed and with twice the effort. In r²SCAN+rVV10, 76 bound states moved by 0.06 eV on average (5% of the binding), and three were lower by 0.2 to 0.9 eV. 126 reactions' tops moved by 0.15 eV (13% of their mean distance from the gas's level): 12 were lower by 0.2 to 1.3 eV, and 14 higher by 0.2 to 1.0. So the fastest rate at 250 °C moved over a hundredfold on 17 of 75 faces. Both searches share their potentials and their rules for sites, and can miss the same path.", "Outside the rates, energies are electronic ones, extrapolated to no smearing, with no zero-point, thermal or entropy terms and no spin–orbit coupling. They hold for this slab and coverage, and the slab's size wasn't varied for this case.", "These are calculated steps on ideal slabs, and no forecast of whether or where a film grows, even where the methods agree. A rule that we built on such steps called 22 of 50 published cases of selective deposition rightly (44%), where always saying “no selectivity” gets 25."], "on_the_full_layer": {"the_layer_alone": {"room_above_the_roomiest_site_Å": 2.1, "work_function_eV": 3.33, "dipole_e_Å": 1.32}, "binding": {"value": {"quantity": "adsorption energy of the whole precursor, which is negative where it binds", "eV": {"r²SCAN+rVV10": -0.67, "optB88-vdW": -0.88, "rev-vdW-DF2": -0.59}, "agreement": "The slab's 3 methods with dispersion agree on the sign, and span 0.29 eV, or 43% of r²SCAN+rVV10's value."}, "held_by": "no bond or hydrogen bond, going by distances", "shortest_distances_Å": {"its N to an inhibitor's H": 2.57}, "height_of_its_Hf_above_the_undisturbed_layer's_highest_heavy_atom_Å": 3.6, "bader_charge_of_the_bound_molecule_e": 0.01}, "reactions": [{"sort": "scission of one of its C–H bonds", "equation": "Hf(NMe₂)₄ → C₈H₂₃HfN₄* + H*, by C–H scission, where the product has changes beyond this equation (1 C–S bond formed with an inhibitor's S)", "outcome": "DFT converged a saddle.", "doubts": ["Some of these results are doubtful; see the notes after them."], "values": [{"quantity": "energy of the saddle, from the layer and the gas apart", "eV": {"r²SCAN+rVV10": 1.25, "optB88-vdW": 1.03, "rev-vdW-DF2": 1.36}, "agreement": "The slab's 3 methods with dispersion agree on the sign, and span 0.33 eV, or 26% of r²SCAN+rVV10's value."}, {"quantity": "barrier, from the bound precursor to the saddle", "eV": {"r²SCAN+rVV10": 1.92, "optB88-vdW": 1.91, "rev-vdW-DF2": 1.96}, "agreement": "The slab's 3 methods with dispersion span 0.05 eV, or 3% of r²SCAN+rVV10's value."}, {"quantity": "reaction energy with all the products on the surface, from the layer and the gas apart", "eV": {"r²SCAN+rVV10": 0.27, "optB88-vdW": 0.1, "rev-vdW-DF2": 0.35}, "agreement": "The slab's 3 methods with dispersion agree on the sign, and span 0.25 eV, or 93% of r²SCAN+rVV10's value."}], "states": [{"state": "the reaction's top", "energy_eV": 1.25, "lengths_Å": {"C155–H158": 1.61, "H158–Cu83": 1.9, "C155–Cu83": 3.0}, "height_of_its_Hf_above_the_undisturbed_layer's_highest_heavy_atom_Å": 1.9, "bonded_neighbours_Å": {"Cu83": "9 Cu at 2.42 to 2.54", "C155": "H159 1.09, H160 1.09, N156 1.33", "H158": "none"}, "bader_charges_e": {"Cu83": 0.08, "C155": 0.54, "H158": -0.18}, "work_function_eV": 3.46, "dipole_e_Å": 1.21}, {"state": "the products on the surface", "energy_eV": 0.27, "lengths_Å": {"C155–H158": 3.01, "H158–Cu83": 1.7, "C155–Cu83": 3.39}, "height_of_its_Hf_above_the_undisturbed_layer's_highest_heavy_atom_Å": 3.0, "bonded_neighbours_Å": {"Cu83": "H158 1.70, 9 Cu at 2.46 to 2.51", "C155": "H160 1.09, H159 1.10, N156 1.41, S140 1.88", "H158": "Cu103 1.69, Cu83 1.70, Cu86 1.72"}, "bader_charges_e": {"Cu83": 0.07, "C155": 0.38, "H158": -0.3}, "work_function_eV": 3.11, "dipole_e_Å": 1.5}], "positions_Å": {"the reaction's top": "Cu83 -1.41 2.48 12.14; S140 2.18 2.82 14.92; Hf154 0.91 2.53 17.39; C155 -1.10 1.95 15.07; N156 -0.46 1.45 16.13; C157 -0.92 0.17 16.64; H158 -0.59 1.56 13.59; H159 -2.08 1.55 14.83; H160 -0.94 3.00 14.86; H161 -1.07 -0.54 15.83; H162 -1.87 0.29 17.18; H163 -0.20 -0.25 17.34; C164 -0.64 5.18 17.28; N165 0.59 4.53 17.67; C166 1.34 5.35 18.59; H167 -0.47 6.14 16.78; H168 -1.21 4.56 16.57; H169 -1.30 5.38 18.15; H170 1.59 6.33 18.15; H171 2.29 4.87 18.86; H172 0.79 5.55 19.52; C173 0.02 0.73 19.84; N174 -0.21 1.89 19.01; C175 -1.53 2.43 19.28; H176 0.99 0.29 19.62; H177 -0.75 -0.05 19.68; H178 -0.01 0.99 20.91; H179 -1.76 3.27 18.62; H180 -2.32 1.67 19.13; H181 -1.63 2.78 20.32; C182 3.08 2.09 19.48; N183 2.59 1.70 18.17; C184 3.26 0.52 17.68; H185 3.07 1.24 20.18; H186 4.12 2.46 19.43; H187 2.46 2.87 19.91; H188 2.99 0.32 16.64; H189 4.36 0.63 17.71; H190 3.02 -0.38 18.28"}, "notes_on_the_results": {"doubts": ["Its saddle wasn't followed down to the reactants and the products.", "The search moved inhibitors by up to 1.6 Å across the face, and the energies include that. No barrier to those moves was calculated, so the layer may block more than this shows.", "Bonds that the equation doesn't show have changed in the products on the surface (S140–C155 formed), and its energy includes that."]}}, {"sort": "scission of its Hf–NMe₂ bond", "equation": "Hf(NMe₂)₄ → Hf(NMe₂)₃* + NMe₂*, where the product has changes beyond this equation (1 C–H bond parted)", "outcome": "DFT converged a saddle.", "doubts": ["Some of these results are doubtful; see the notes after them."], "values": [{"quantity": "energy of the saddle, from the layer and the gas apart", "eV": {"r²SCAN+rVV10": 1.66, "optB88-vdW": 1.13, "rev-vdW-DF2": 1.55}, "agreement": "The slab's 3 methods with dispersion agree on the sign, and span 0.53 eV, or 32% of r²SCAN+rVV10's value."}, {"quantity": "barrier, from the bound precursor to the saddle", "eV": {"r²SCAN+rVV10": 2.33, "optB88-vdW": 2.01, "rev-vdW-DF2": 2.14}, "agreement": "The slab's 3 methods with dispersion span 0.32 eV, or 14% of r²SCAN+rVV10's value."}, {"quantity": "reaction energy with all the products on the surface, from the layer and the gas apart", "eV": {"r²SCAN+rVV10": 1.27, "optB88-vdW": 0.68, "rev-vdW-DF2": 1.12}, "agreement": "The slab's 3 methods with dispersion agree on the sign, and span 0.59 eV, or 46% of r²SCAN+rVV10's value."}], "states": [{"state": "the reaction's top", "energy_eV": 1.66, "lengths_Å": {"Hf154–N156": 3.35, "N156–Cu82": 2.02}, "height_of_its_Hf_above_the_undisturbed_layer's_highest_heavy_atom_Å": 3.5, "bonded_neighbours_Å": {"Cu82": "N156 2.02, S125 2.25, S145 2.29, S140 2.33, Cu94 2.74", "Hf154": "H161 1.95, N183 1.99, N165 2.00, N174 2.00, C166 2.85", "N156": "C157 1.33, C155 1.45, Cu82 2.02"}, "bader_charges_e": {"Cu82": 0.62, "Hf154": 2.29, "N156": -1.21}, "work_function_eV": 2.25, "dipole_e_Å": 2.2}, {"state": "the products on the surface", "energy_eV": 1.27, "lengths_Å": {"Hf154–N156": 4.88, "N156–Cu82": 2.03}, "height_of_its_Hf_above_the_undisturbed_layer's_highest_heavy_atom_Å": 4.0, "bonded_neighbours_Å": {"Cu82": "N156 2.03, S125 2.25, S145 2.25, S140 2.35, Cu94 2.63", "Hf154": "H161 1.88, N183 2.00, N174 2.01, N165 2.01, C182 2.80", "N156": "C157 1.27, C155 1.45, Cu82 2.03"}, "bader_charges_e": {"Cu82": 0.6, "Hf154": 2.31, "N156": -1.25}, "work_function_eV": 2.61, "dipole_e_Å": 1.91}], "notes_on_the_results": {"doubts": ["Its saddle wasn't followed down to the reactants and the products.", "Its product is a neutral HfC₆H₁₉N₃ with no bond to the face or the layer, which could desorb. That wasn't calculated, so its rate isn't that of anything's staying, and leaves out any escape before that product falls back.", "The search drew one of the face's own Cu atoms 2.5 Å up, and the energies include that. No barrier to that was calculated.", "The search drew one of the face's own Cu atoms 2.3 Å up in the products, and the energies include that. No barrier to that was calculated.", "Bonds that the equation doesn't show have changed in the products on the surface (C157–H161 parted), and its energy includes that."]}}, {"sort": "an attack at the S that anchors the inhibitor, with a ligand going to the face's Cu", "equation": "[CH₃S]* + Hf(NMe₂)₄ → NMe₂* + [CH₃S]Hf(NMe₂)₃"}], "rates": {"celsius": [150, 250, 350], "gas_pressure_Pa": 10, "log10_collisions_with_a_site_per_second": [4.1, 4.1, 4.0], "the_whole_molecule": {"vibrations": "estimated", "entropy_of_adsorption_J_per_mol_K_at_250_C_and_1_bar": -215, "desorption": {"log10_rate_constant_per_second": {"r²SCAN+rVV10": [12.5, "at once", "at once"], "rev-vdW-DF2": ["at once", "at once", "at once"], "optB88-vdW": [9.9, 11.7, 12.9]}}, "log10_share_of_sites_taken_if_it_did_not_react": {"r²SCAN+rVV10": [-8.3, -9.7, -10.5], "rev-vdW-DF2": [-9.2, -10.4, -11.2], "optB88-vdW": [-5.8, -7.6, -8.8], "spread": [3.4, 2.8, 2.4]}}, "reactions": [{"equation": "Hf(NMe₂)₄ → C₈H₂₃HfN₄* + H*, by C–H scission, where the product has changes beyond this equation (1 C–S bond formed with an inhibitor's S)", "note": "By r²SCAN+rVV10 at 250 °C its H could return within a second, so its rate holds only if that H is carried off.", "vibrations": "estimated", "over_its_transition_state_from_the_bound_molecule": {"log10_prefactor_per_second_at_250_C": 10.5, "arrhenius_activation_energy_eV_at_250_C": {"r²SCAN+rVV10": 1.8, "rev-vdW-DF2": 1.83, "optB88-vdW": 1.79}, "log10_rate_constant_per_second": {"r²SCAN+rVV10": [-10.8, -6.8, -4.0], "rev-vdW-DF2": [-11.2, -7.1, -4.3], "optB88-vdW": [-10.7, -6.7, -3.9], "spread": [0.5, 0.4, 0.4]}}, "log10_reverse_rate_constant_per_second": {"r²SCAN+rVV10": [-1.1, 1.2, 2.8], "rev-vdW-DF2": [-1.5, 0.9, 2.6], "optB88-vdW": [-0.5, 1.7, 3.2], "spread": [1.0, 0.8, 0.6]}, "log10_chance_that_a_colliding_molecule_reacts_before_it_leaves": {"r²SCAN+rVV10": [-23.3, -20.5, -18.6], "rev-vdW-DF2": [-24.6, -21.6, -19.5], "optB88-vdW": [-20.7, -18.4, -16.8], "spread": [3.9, 3.2, 2.7]}, "log10_rate_per_site_per_second_if_it_were_the_only_reaction": {"r²SCAN+rVV10": [-19.2, -16.4, -14.5], "rev-vdW-DF2": [-20.5, -17.5, -15.4], "optB88-vdW": [-16.5, -14.3, -12.7], "spread": [4.0, 3.2, 2.7]}}, {"equation": "Hf(NMe₂)₄ → Hf(NMe₂)₃* + NMe₂*, where the product has changes beyond this equation (1 C–H bond parted)", "note": "By r²SCAN+rVV10 at 150 °C its product mostly falls back, so its rate rests on the assumed further step, and would be higher if that is quicker.", "vibrations": "estimated", "over_its_transition_state_from_the_bound_molecule": {"log10_prefactor_per_second_at_250_C": 12.4, "log10_rate_constant_per_second": {"r²SCAN+rVV10": [-13.9, -8.9, -5.4], "rev-vdW-DF2": [-11.6, -7.1, -3.9], "optB88-vdW": [-10.1, -5.8, -2.9], "spread": [3.8, 3.1, 2.5]}}, "log10_rate_per_site_per_second_if_it_were_the_only_reaction": {"r²SCAN+rVV10": [-27.9, -25.2, -23.4], "rev-vdW-DF2": [-26.2, -23.8, -22.2], "optB88-vdW": [-20.9, -19.6, -18.6], "spread": [7.0, 5.6, 4.8]}}, {"equation": "[CH₃S]* + Hf(NMe₂)₄ → NMe₂* + [CH₃S]Hf(NMe₂)₃, where the inhibitor's group is in square brackets", "vibrations": "estimated", "over_its_transition_state_from_the_bound_molecule": {"log10_prefactor_per_second_at_250_C": 9.5, "log10_rate_constant_per_second": {"r²SCAN+rVV10": [-15.6, -10.8, -7.5], "rev-vdW-DF2": [-18.3, -13.0, -9.3], "optB88-vdW": [-18.0, -12.8, -9.2], "spread": [2.7, 2.2, 1.8]}}, "log10_rate_per_site_per_second_if_it_were_the_only_reaction": {"r²SCAN+rVV10": [-23.9, -20.4, -18.1], "rev-vdW-DF2": [-27.5, -23.4, -20.5], "optB88-vdW": [-23.8, -20.4, -18.0], "spread": [3.7, 3.0, 2.5]}}]}}, "on_the_layer_with_one_molecule_missing": {"the_layer_alone": {"room_above_the_roomiest_site_Å": 2.9, "work_function_eV": 3.52, "dipole_e_Å": 1.16}, "binding": {"doubts": ["Some of these results are doubtful; see the notes after them."], "value": {"quantity": "adsorption energy of the whole precursor, which is negative where it binds", "eV": {"r²SCAN+rVV10": -0.79, "optB88-vdW": -0.64, "rev-vdW-DF2": -0.33}, "agreement": "The slab's 3 methods with dispersion agree on the sign, and span 0.46 eV, or 58% of r²SCAN+rVV10's value."}, "held_by": "bonding of its Hf to an inhibitor's S and bonding of its N to the face's Cu", "shortest_distances_Å": {"its N to the face's Cu": 2.18, "its Hf to an inhibitor's S": 2.74}, "height_of_its_Hf_above_the_undisturbed_layer's_highest_heavy_atom_Å": 0.6, "bader_charge_of_the_bound_molecule_e": 0.03, "notes_on_the_results": {"doubts": ["The search moved inhibitors by up to 1.7 Å across the face, and the energies include that. No barrier to those moves was calculated, so the layer may block more than this shows."]}}, "reactions": [{"sort": "scission of one of its C–H bonds", "equation": "Hf(NMe₂)₄ → C₈H₂₃HfN₄* + H*, by C–H scission", "outcome": "DFT converged a saddle, which in the learned potential leads from the whole precursor to the products.", "doubts": ["Some of these results are doubtful; see the notes after them."], "values": [{"quantity": "energy of the saddle, from the layer and the gas apart", "eV": {"r²SCAN+rVV10": 0.07, "optB88-vdW": 0.02, "rev-vdW-DF2": 0.28}, "agreement": "The slab's 3 methods with dispersion agree on the sign, and span 0.26 eV, about a value near zero."}, {"quantity": "barrier, from the bound precursor to the saddle", "eV": {"r²SCAN+rVV10": 0.86, "optB88-vdW": 0.66, "rev-vdW-DF2": 0.61}, "agreement": "The slab's 3 methods with dispersion span 0.25 eV, or 29% of r²SCAN+rVV10's value."}, {"quantity": "reaction energy with all the products on the surface, from the layer and the gas apart", "eV": {"r²SCAN+rVV10": -0.03, "optB88-vdW": -0.12, "rev-vdW-DF2": 0.16}, "agreement": "The slab's 3 methods with dispersion disagree on the sign, and span 0.28 eV."}], "states": [{"state": "the reaction's top", "energy_eV": 0.07, "lengths_Å": {"C150–H153": 1.92, "H153–Cu105": 1.85, "C150–Cu85": 3.01}, "height_of_its_Hf_above_the_undisturbed_layer's_highest_heavy_atom_Å": 2.2, "bonded_neighbours_Å": {"Cu85": "H153 1.70, 9 Cu at 2.44 to 2.55", "Cu105": "H153 1.85, 9 Cu at 2.44 to 2.56", "C150": "H155 1.09, H154 1.09, N151 1.32", "H153": "Cu85 1.70, Cu105 1.85"}, "bader_charges_e": {"Cu85": 0.09, "Cu105": 0.08, "C150": 0.55, "H153": -0.25}, "work_function_eV": 2.74, "dipole_e_Å": 1.8}, {"state": "the products on the surface", "energy_eV": -0.03, "lengths_Å": {"C150–H153": 2.78, "H153–Cu105": 1.71, "C150–Cu85": 3.06}, "height_of_its_Hf_above_the_undisturbed_layer's_highest_heavy_atom_Å": 2.3, "bonded_neighbours_Å": {"Cu85": "H153 1.70, 9 Cu at 2.47 to 2.56", "Cu105": "H153 1.71, 9 Cu at 2.47 to 2.54", "C150": "H154 1.09, H155 1.09, N151 1.30", "H153": "Cu85 1.70, Cu105 1.71, Cu107 1.75"}, "bader_charges_e": {"Cu85": 0.09, "Cu105": 0.1, "C150": 0.62, "H153": -0.31}, "work_function_eV": 2.48, "dipole_e_Å": 2.02}], "positions_Å": {"the reaction's top": "Cu85 2.91 5.08 12.15; Cu105 2.91 7.52 12.15; Hf149 3.56 5.77 17.72; C150 1.98 5.39 15.00; N151 2.47 6.19 15.93; C152 1.89 7.53 15.97; H153 2.32 6.19 13.29; H154 2.43 4.41 14.85; H155 0.95 5.53 14.66; H156 2.34 8.14 15.18; H157 2.07 8.00 16.94; H158 0.81 7.50 15.79; C159 5.51 3.49 17.49; N160 4.20 3.87 17.99; C161 3.63 2.83 18.82; H162 5.45 2.62 16.82; H163 5.96 4.30 16.91; H164 6.19 3.25 18.31; H165 2.64 3.12 19.18; H166 4.26 2.63 19.70; H167 3.53 1.89 18.27; C168 5.19 8.35 17.76; N169 5.01 7.04 18.34; C170 6.04 6.71 19.30; H171 4.46 8.55 16.97; H172 6.19 8.46 17.30; H173 5.09 9.15 18.52; H174 5.89 5.70 19.70; H175 7.04 6.74 18.84; H176 6.04 7.41 20.14; C177 2.10 6.56 20.38; N178 2.07 5.95 19.07; C179 0.76 5.41 18.75; H180 1.84 5.84 21.17; H181 3.10 6.95 20.59; H182 1.38 7.39 20.45; H183 -0.01 6.20 18.77; H184 0.75 4.97 17.75; H185 0.46 4.63 19.46"}, "notes_on_the_results": {"doubts": ["Its product has a HfC₈H₂₃N₄ with no bond to the face or the layer. Whether that would stay wasn't calculated.", "The search moved inhibitors by up to 1.6 Å across the face, and the energies include that. No barrier to those moves was calculated, so the layer may block more than this shows."]}}, {"sort": "scission of its Hf–NMe₂ bond", "equation": "Hf(NMe₂)₄ → Hf(NMe₂)₃* + NMe₂*", "outcome": "DFT converged a saddle, which in the learned potential leads from the whole precursor to the products.", "doubts": ["Some of these results are doubtful; see the notes after them."], "values": [{"quantity": "energy of the saddle, from the layer and the gas apart", "eV": {"r²SCAN+rVV10": -0.14, "optB88-vdW": 0.06, "rev-vdW-DF2": 0.32}, "agreement": "The slab's 3 methods with dispersion disagree on the sign, and span 0.46 eV, or 329% of r²SCAN+rVV10's value."}, {"quantity": "barrier, from the bound precursor to the saddle", "eV": {"r²SCAN+rVV10": 0.65, "optB88-vdW": 0.69, "rev-vdW-DF2": 0.65}, "agreement": "The slab's 3 methods with dispersion span 0.04 eV, or 6% of r²SCAN+rVV10's value."}, {"quantity": "reaction energy with all the products on the surface, from the layer and the gas apart", "eV": {"r²SCAN+rVV10": -0.32, "optB88-vdW": -0.18, "rev-vdW-DF2": 0.11}, "agreement": "The slab's 3 methods with dispersion disagree on the sign, and span 0.43 eV, or 134% of r²SCAN+rVV10's value."}], "states": [{"state": "the reaction's top", "energy_eV": -0.14, "lengths_Å": {"Hf149–N160": 3.03, "N160–Cu82": 2.25}, "height_of_its_Hf_above_the_undisturbed_layer's_highest_heavy_atom_Å": 0.7, "bonded_neighbours_Å": {"Cu82": "N160 2.25, 9 Cu at 2.39 to 2.58", "Hf149": "N178 2.03, N151 2.04, N169 2.08, H162 2.30, C159 2.75, S135 2.77, S120 2.85", "N160": "C159 1.45, C161 1.47, Cu94 2.11, Cu82 2.25"}, "bader_charges_e": {"Cu82": 0.15, "Hf149": 2.38, "N160": -1.13}, "work_function_eV": 3.37, "dipole_e_Å": 1.28}, {"state": "the products on the surface", "energy_eV": -0.32, "lengths_Å": {"Hf149–N160": 3.81, "N160–Cu82": 2.02}, "height_of_its_Hf_above_the_undisturbed_layer's_highest_heavy_atom_Å": 1.0, "bonded_neighbours_Å": {"Cu82": "N160 2.02, 9 Cu at 2.44 to 2.64", "Hf149": "N178 2.01, N151 2.05, N169 2.06, H162 2.34, S135 2.75, S120 2.78", "N160": "C159 1.45, C161 1.46, Cu82 2.02, Cu94 2.07"}, "bader_charges_e": {"Cu82": 0.19, "Hf149": 2.36, "N160": -1.12}, "work_function_eV": 3.25, "dipole_e_Å": 1.38}], "notes_on_the_results": {"doubts": ["The search moved inhibitors by up to 2.3 Å across the face, and the energies include that. No barrier to those moves was calculated, so the layer may block more than this shows."]}}, {"sort": "an attack at the S that anchors the inhibitor, with a ligand going to the face's Cu", "equation": "[CH₃S]* + Hf(NMe₂)₄ → NMe₂* + [CH₃S]Hf(NMe₂)₃", "outcome": "DFT converged a saddle. On the way in between the inhibitors, the potential found no hump that lay above both its own top of the reaction and a level 1.1 eV under the gas.", "doubts": ["Some of these results are doubtful; see the notes after them."], "values": [{"quantity": "energy of the saddle, from the layer and the gas apart", "eV": {"r²SCAN+rVV10": -0.14, "optB88-vdW": -0.02, "rev-vdW-DF2": 0.29}, "agreement": "The slab's 3 methods with dispersion disagree on the sign, and span 0.43 eV, or 307% of r²SCAN+rVV10's value."}, {"quantity": "barrier, from the bound precursor to the saddle", "eV": {"r²SCAN+rVV10": 0.65, "optB88-vdW": 0.62, "rev-vdW-DF2": 0.62}, "agreement": "The slab's 3 methods with dispersion span 0.03 eV, or 5% of r²SCAN+rVV10's value."}, {"quantity": "reaction energy with all the products on the surface, from the layer and the gas apart", "eV": {"r²SCAN+rVV10": -0.42, "optB88-vdW": -0.3, "rev-vdW-DF2": 0.0}, "agreement": "The slab's 3 methods with dispersion span 0.42 eV, or 100% of r²SCAN+rVV10's value."}, {"quantity": "reaction energy with its last product in the gas, from the layer and the gas apart", "eV": {"r²SCAN+rVV10": 0.84, "optB88-vdW": 0.85, "rev-vdW-DF2": 0.88}, "agreement": "The slab's 3 methods with dispersion agree on the sign, and span 0.04 eV, or 5% of r²SCAN+rVV10's value."}], "states": [{"state": "the reaction's top", "energy_eV": -0.14, "lengths_Å": {"Hf149–S140": 2.72, "Hf149–N151": 3.48, "N151–Cu104": 1.97}, "height_of_its_Hf_above_the_undisturbed_layer's_highest_heavy_atom_Å": 0.8, "bonded_neighbours_Å": {"Cu104": "N151 1.97, 9 Cu at 2.42 to 2.67", "S140": "C139 1.83, Cu82 2.33, Cu100 2.36, Hf149 2.72", "Hf149": "N169 2.02, N160 2.05, N178 2.07, S140 2.72, S135 2.72", "N151": "C152 1.45, C150 1.45, Cu104 1.97"}, "bader_charges_e": {"Cu104": 0.24, "S140": -0.52, "Hf149": 2.38, "N151": -1.11}, "work_function_eV": 3.23, "dipole_e_Å": 1.4}, {"state": "the products on the surface", "energy_eV": -0.42, "lengths_Å": {"Hf149–S140": 2.71, "Hf149–N151": 4.17, "N151–Cu104": 2.05}, "height_of_its_Hf_above_the_undisturbed_layer's_highest_heavy_atom_Å": 0.9, "bonded_neighbours_Å": {"Cu104": "N151 2.05, 9 Cu at 2.45 to 2.60", "S140": "C139 1.84, Cu82 2.33, Cu100 2.40, Hf149 2.71", "Hf149": "N169 2.02, N160 2.05, N178 2.06, S140 2.71, S135 2.73", "N151": "C152 1.45, C150 1.46, Cu105 2.02, Cu104 2.05"}, "bader_charges_e": {"Cu104": 0.2, "S140": -0.54, "Hf149": 2.36, "N151": -1.11}, "work_function_eV": 3.16, "dipole_e_Å": 1.46}, {"state": "the surface without what leaves", "energy_eV": 0.84, "lengths_Å": {"N151–Cu104": 2.01}, "bonded_neighbours_Å": {"Cu104": "N151 2.01, 9 Cu at 2.47 to 2.60", "N151": "C152 1.45, C150 1.46, Cu104 2.01, Cu82 2.02"}, "bader_charges_e": {"Cu104": 0.19, "N151": -1.1}, "work_function_eV": 3.47, "dipole_e_Å": 1.2}], "notes_on_the_results": {"doubts": ["The surface without what leaves was built afresh from the undisturbed layer, which gave a lower form than the search's own. No path to that form was searched."]}}], "rates": {"celsius": [150, 250, 350], "gas_pressure_Pa": 10, "log10_collisions_with_a_site_per_second": [4.1, 4.1, 4.0], "the_whole_molecule": {"vibrations": "estimated", "entropy_of_adsorption_J_per_mol_K_at_250_C_and_1_bar": -312, "desorption": {"log10_rate_constant_per_second": {"r²SCAN+rVV10": ["at once", "at once", "at once"], "rev-vdW-DF2": ["at once", "at once", "at once"], "optB88-vdW": ["at once", "at once", "at once"]}}, "log10_share_of_sites_taken_if_it_did_not_react": {"r²SCAN+rVV10": [-11.2, -12.9, -14.1], "rev-vdW-DF2": [-16.6, -17.3, -17.8], "optB88-vdW": [-13.0, -14.4, -15.3], "spread": [5.4, 4.4, 3.7]}}, "reactions": [{"equation": "Hf(NMe₂)₄ → C₈H₂₃HfN₄* + H*, by C–H scission", "note": "By r²SCAN+rVV10 at 150 °C its H could return within a second, so its rate holds only if that H is carried off.", "vibrations": "estimated", "over_its_transition_state_from_the_bound_molecule": {"log10_prefactor_per_second_at_250_C": 17.5, "arrhenius_activation_energy_eV_at_250_C": {"r²SCAN+rVV10": 0.8, "rev-vdW-DF2": 0.54, "optB88-vdW": 0.59}, "log10_rate_constant_per_second": {"r²SCAN+rVV10": [8.0, 9.8, 11.0], "rev-vdW-DF2": [11.0, 12.2, 13.1], "optB88-vdW": [10.4, 11.8, 12.7], "spread": [3.0, 2.4, 2.1]}}, "log10_reverse_rate_constant_per_second": {"r²SCAN+rVV10": [11.2, 11.5, 11.7], "rev-vdW-DF2": [11.1, 11.4, 11.6], "optB88-vdW": [10.7, 11.1, 11.4], "spread": [0.5, 0.4, 0.3]}, "log10_chance_that_a_colliding_molecule_reacts_before_it_leaves": {"r²SCAN+rVV10": [-7.3, -7.2, -7.1], "rev-vdW-DF2": [-9.7, -9.2, -8.8], "optB88-vdW": [-6.7, -6.7, -6.7], "spread": [3.0, 2.5, 2.1]}, "log10_rate_per_site_per_second_if_it_were_the_only_reaction": {"r²SCAN+rVV10": [-3.2, -3.1, -3.1], "rev-vdW-DF2": [-5.6, -5.1, -4.7], "optB88-vdW": [-2.6, -2.7, -2.7], "spread": [3.0, 2.4, 2.0]}}, {"equation": "Hf(NMe₂)₄ → Hf(NMe₂)₃* + NMe₂*", "note": "By r²SCAN+rVV10 at 150 °C its product mostly falls back, so its rate rests on the assumed further step, and would be higher if that is quicker, as when its parts move apart on the metal or one of them desorbs.", "vibrations": "estimated", "over_its_transition_state_from_the_bound_molecule": {"log10_prefactor_per_second_at_250_C": 13.9, "log10_rate_constant_per_second": {"r²SCAN+rVV10": [5.9, 7.4, 8.5], "rev-vdW-DF2": [5.8, 7.4, 8.4], "optB88-vdW": [5.4, 7.0, 8.1], "spread": [0.5, 0.4, 0.4]}}, "log10_rate_per_site_per_second_if_it_were_the_only_reaction": {"r²SCAN+rVV10": [-14.7, -15.5, -16.0], "rev-vdW-DF2": [-19.8, -19.6, -19.4], "optB88-vdW": [-16.4, -16.9, -17.1], "spread": [5.1, 4.1, 3.4]}}, {"equation": "[CH₃S]* + Hf(NMe₂)₄ → NMe₂* + [CH₃S]Hf(NMe₂)₃, where the inhibitor's group is in square brackets", "vibrations": "estimated", "over_its_transition_state_from_the_bound_molecule": {"log10_prefactor_per_second_at_250_C": 14.2, "log10_rate_constant_per_second": {"r²SCAN+rVV10": [6.3, 7.8, 8.8], "rev-vdW-DF2": [6.7, 8.1, 9.1], "optB88-vdW": [6.7, 8.1, 9.1], "spread": [0.4, 0.3, 0.3]}}, "log10_rate_per_site_per_second_if_it_were_the_only_reaction": {"r²SCAN+rVV10": [-7.1, -5.5, -5.3], "rev-vdW-DF2": [-10.0, -9.2, -8.7], "optB88-vdW": [-7.3, -6.3, -6.2], "spread": [2.9, 3.7, 3.4]}}]}}, "run_times": ["annealing of the layer with the learned potential PET-MAD and D3(BJ), 2 runs (148 to 153 atoms): 693 to 1,092 s each on 16 vCPUs (AMD EPYC).", "search for the precursor's poses on the layer with the learned potential PET-MAD and D3(BJ), 2 runs (185 to 190 atoms): 922 to 1,112 s each on 16 vCPUs (AMD EPYC, Intel Xeon).", "search for the precursor's reaction in the layer with the learned potential PET-MAD and D3(BJ), 7 runs (185 to 190 atoms): 2,691 to 4,725 s each on 16 vCPUs (AMD EPYC, Intel Xeon).", "r²SCAN+rVV10 relaxation of a molecule in the DFT code, with the learned potential PET-MAD choosing the steps, 3 runs (33 to 37 atoms): 89 to 169 s each on 16 vCPUs (AMD EPYC).", "r²SCAN+rVV10 single point of a molecule in the DFT code, with a search for lower electronic states, 3 runs (33 to 37 atoms): 41 to 379 s each on 16 vCPUs (AMD EPYC, Intel Xeon).", "r²SCAN+rVV10 relaxation, with the learned potential PET-MAD choosing the steps, 23 runs (148 to 190 atoms): 60 to 921 s each on 16 vCPUs (AMD EPYC, Intel Xeon).", "anneals by molecular dynamics, and relaxations with a learned potential, and not DFT, 12 runs (185 to 190 atoms): 87 to 260 s each on one shared H100.", "r²SCAN+rVV10 single point, with a search for lower electronic states, 18 runs (148 to 190 atoms): 1,010 to 5,140 s each on 16 vCPUs (AMD EPYC, Intel Xeon).", "r²SCAN+rVV10 search for a saddle in the DFT code, with the learned potential PET-MAD choosing the steps, 10 runs (185 to 190 atoms): 365 to 1,531 s each on 16 vCPUs (AMD EPYC, Intel Xeon).", "a run of the DFT code that needed more memory, 24 runs (185 to 190 atoms): 824 to 3,263 s each on 16 vCPUs (AMD EPYC, Intel Xeon).", "r²SCAN+rVV10 single point, with a search for lower electronic states, 2 runs (185 to 190 atoms): 1,789 to 2,892 s each on 32 vCPUs (Intel Xeon).", "rev-vdW-DF2 single point, with a search for lower electronic states, 8 runs (148 to 185 atoms): 739 to 1,721 s each on 16 vCPUs (AMD EPYC, Intel Xeon).", "optB88-vdW single point, with a search for lower electronic states, 10 runs (148 to 190 atoms): 520 to 3,691 s each on 16 vCPUs (AMD EPYC, Intel Xeon).", "rev-vdW-DF2 single point of a molecule in the DFT code, with a search for lower electronic states, 3 runs (33 to 37 atoms): 23 to 80 s each on 16 vCPUs (AMD EPYC, Intel Xeon).", "optB88-vdW single point of a molecule in the DFT code, with a search for lower electronic states, 3 runs (33 to 37 atoms): 24 to 54 s each on 16 vCPUs (AMD EPYC, Intel Xeon).", "rev-vdW-DF2 single point, with a search for lower electronic states, 12 runs (185 to 190 atoms): 408 to 1,757 s each on 32 vCPUs (AMD EPYC, Intel Xeon).", "optB88-vdW single point, with a search for lower electronic states, 10 runs (185 to 190 atoms): 422 to 1,250 s each on 32 vCPUs (AMD EPYC, Intel Xeon)."]}